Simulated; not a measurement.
{"title": "Co-reactant's ligand exchange, on hydroxylated α-Al₂O₃(0001), with 15.3 bridging OH per nm²: first ZrCl₄ binds at O–H and loses Cl as HCl; and in this step H₂O replaces the grafted group's Cl with OH, releasing HCl", "sort": "co-reactant's ligand exchange", "process": "Steps of this sort occur in a co-reactant's half-cycle of atomic layer deposition. These molecules and this surface are one of many combinations that were calculated for comparison, and need not be a working process.", "equation": "O–ZrCl₃* + H₂O → O–ZrCl₂(OH)* + HCl", "notation": "A star marks what is bound to the surface. The atoms before a grafted atom count the surface's hydrogens that its ligands have taken, and it may be bonded to more.", "surface": "hydroxylated α-Al₂O₃(0001), with 15.3 bridging OH per nm², carrying the product of O–H* + ZrCl₄ → O–ZrCl₃* + HCl. Its Zr atom is bonded to one O and two OH of the face's own", "molecules": ["ZrCl₄, zirconium tetrachloride", "H₂O, water", "HCl, hydrogen chloride"], "series": [{"series": "on several surfaces: first ZrCl₄ binds at X–H and loses Cl as HCl; and in this step H₂O replaces the grafted group's Cl with OH, releasing HCl", "what_changes": "the surface", "here": "hydroxylated α-Al₂O₃(0001), with 15.3 bridging OH per nm²"}, {"series": "on hydroxylated α-Al₂O₃(0001), with 15.3 bridging OH per nm²: first MCl₄ binds at O–H and loses Cl as HCl; and in this step H₂O replaces the grafted group's Cl with OH, releasing HCl", "what_changes": "the central atom M", "here": "Zr"}, {"series": "on hydroxylated α-Al₂O₃(0001), with 15.3 bridging OH per nm²: first ZrL₄ binds at O–H and loses L as HL; and in this step H₂O replaces the grafted group's L with OH, releasing HL", "what_changes": "the ligand L", "here": "Cl"}], "method": {"slab": "The slab was cut from the bulk crystal, with 4 Al–O₃–Al layers, of which the lowest is held. Each outer Al was replaced by three H. Its back is bare and relaxed. The cell has r²SCAN+rVV10's own lattice constants. For this record DFT relaxed all but the 35 held atoms of the slab's 157 (Al₄₉ZrH₂₀O₈₄Cl₃), in a periodic cell of 12.58 by 12.58 Å at 120° (1.37 nm²) that is 22.5 Å high. Any DFT that went into making the slab beforehand, as for its lattice constants, was done in our DFT code, another plane-wave PAW code.", "dft": "Plane-wave PAW DFT in VASP 6.6.1, with a cutoff of 500 eV, the Γ point alone, Gaussian smearing of 0.01 eV and a dipole correction. Each gas is one molecule in a box, at the same cutoff. The PAW datasets are VASP's Al, Cl_h, H_GW, O_GW_new and Zr_sv_GW, whose projectors are applied in real space on slabs. Structures were converged on r²SCAN+rVV10's own forces, to 0.03 eV/Å unless a doubt says otherwise, by our optimiser, in which a learned potential only chooses the next point. Each energy is then a single point from a fresh start, with its total moment held at a whole number. Where a closed shell on a slab had orbitals that polarise easily, or a narrow gap, a start with opposed moments was tried too, and a triplet if that won, if the gap was narrow or, in r²SCAN+rVV10, if one atom had filled and empty levels close together. A molecule with a small gap was tried at other total moments. Other methods began from r²SCAN+rVV10's moments, and on a slab kept an open shell's total. The lowest state is given, and that search can miss a lower one. The values in HSE06-D3(BJ), rev-vdW-DF2 and RPBE are such single points on r²SCAN+rVV10's structures, and not those methods' own minima or saddles. RPBE has no dispersion term, so can put a state that dispersion binds, as it does a large adsorbed molecule, far too high. Short launches in RPBE start each run, seed its spins, and print the charges of r²SCAN+rVV10's orbitals, which they then hold still. Their energies and forces, of which VASP can warn, aren't used.", "search": "Paths were searched with the potential PET-MAD (PET-MAD-S 1.6, learned from r²SCAN without spin), with D3(BJ) added. From 12 choices of reacting atoms it relaxed 224 poses with the bonds half made, tried to climb from 33 of them to saddles, and drove the bonds from 20 other starts, and found 15 paths, repeats included. The choices were of these sorts: at the grafted Zr, with the molecule's hydrogen going straight to the Cl; at the grafted Zr, with the molecule's proton passed on by an OH bonded to two Al; at the grafted Zr, with the molecule's proton passed on by an OH bonded to two Al and one Zr. A second learned potential made 172 further searches for saddles and relaxed 200 poses of the adsorbed gas. 4 of the lowest paths were then tried in DFT. The record gives one that runs downhill from the gas if there is one, and otherwise the lowest, preferring those without side reactions. Each saddle has a negative curvature in DFT, and was followed down on both sides. A lower path, or another reaction altogether, may exist. Any barrier between the gas and the path's start wasn't searched for in DFT.", "zero_point_terms": "They are harmonic, from the vibrations of 12 atoms at and around the reacting bonds, with all the others held. Each is for r²SCAN+rVV10's own states, and needn't suit a method whose value is between others. DFT's are from central differences of 0.03 Å, which soften the turning of an X–H, so that a free H₂'s or HF's reads up to about 200i cm⁻¹. "}, "known_errors": ["This sort of step missed our check against measurements. Against 4 measured apparent activation energies, of silanes with silica's OH and of water with Al–CH₃, with zero-point terms added, r²SCAN+rVV10 was off by 0.27 eV on average (31% of their mean size), and too low in 2. On the same structures the error was 0.26 eV (30%) in HSE06-D3(BJ), 0.28 eV (33%) in rev-vdW-DF2, 0.48 eV (56%) in RPBE. Of 5 differences over 0.3 eV between those cases, r²SCAN+rVV10 had the right sign in 3, and was off by 0.45 eV (55%) on average. One reference was measured in supercritical CO₂, and one is our slope through two measured rates. No barrier of a metal precursor, or on a nitride, was checked. As a rough test of energies, one molecule's ligand exchanges in r²SCAN+rVV10 released this share of a whole cycle's measured heat, which includes the film's condensation: 72% for Al₂O₃. These checks, and any counts of repeated searches, are from calculations in our DFT code, another code. On our DFT code's structures for 81 cases, VASP's barriers and energies differed from that code's by a mean 0.016 eV in r²SCAN+rVV10 (1.4% of their mean size), by 0.009 eV or less in HSE06-D3(BJ) and RPBE (under 1%), and by 0.031 eV in rev-vdW-DF2 (3%). In the 38 quickest of 64 cases that were repeated whole, r²SCAN+rVV10's values differed by a median 0.013 eV (1%). But three of those searches ended with another path or site, and had values up to fourfold, or 1.5 eV, apart.", "In 97 random steps of this kind, searched with one potential, a second search with twice the tries found a path more than 0.1 eV lower, or one with no barrier, in 16, where barriers averaged 0.9 eV. Three slower ones hadn't ended, and neither search can find a mechanism that wasn't among its routes.", "In our DFT code, a finer k-mesh moved barriers and reaction energies by under 0.01 eV on average (under 1%), and by 0.17 eV at most.", "Energies are electronic ones, extrapolated to no smearing, with no zero-point, thermal or entropy terms and no spin–orbit coupling. They hold for this slab and coverage, and the slab's size wasn't varied for this case."], "reacting_bonds": {"site_and_mechanism": "at the grafted Zr, with the molecule's hydrogen going straight to the Cl", "bonds_to_form": ["H159–Cl156", "Zr154–O158"], "bonds_to_break": ["O158–H159"], "bonds_free_to_break_or_stay": ["Zr154–Cl156"]}, "outcome": "Two saddles were found on the path. The path's largest rise is from the adsorbed complex to the products apart.", "values": [{"quantity": "barrier", "definition": "The energy of saddle 2 less that of the adsorbed complex. It's the path's largest rise from a minimum to a later saddle. The path itself starts 0.18 eV above the latter, and no barrier between those two was calculated. In RPBE, another of the path's saddles or minima gives a larger value, which is the one given.", "eV": {"r²SCAN+rVV10": 0.78, "HSE06-D3(BJ)": 0.79, "rev-vdW-DF2": 0.73, "RPBE": 0.65}, "agreement": "The slab's 3 methods with dispersion span 0.06 eV, or 8% of r²SCAN+rVV10's value.", "zero_point_term_to_add_eV": {"r²SCAN+rVV10": -0.14}}, {"quantity": "saddle's energy from the gas", "definition": "The energy of saddle 2 less that of the reactants apart. It's negative where the saddle lies below the gas's level. In RPBE, another of the path's saddles or minima gives a larger value, which is the one given.", "eV": {"r²SCAN+rVV10": -0.02, "HSE06-D3(BJ)": 0.05, "rev-vdW-DF2": -0.01, "RPBE": 0.32}, "agreement": "The slab's 3 methods with dispersion lie on both sides of zero, and span 0.07 eV.", "zero_point_term_to_add_eV": {"r²SCAN+rVV10": -0.05}}, {"quantity": "reverse barrier", "definition": "The energy of saddle 2 less that of the path's end. It's the largest such rise on the way back from the path's end. In RPBE, another of the path's saddles or minima gives a larger value, which is the one given.", "eV": {"r²SCAN+rVV10": 0.15, "HSE06-D3(BJ)": 0.15, "rev-vdW-DF2": 0.16, "RPBE": 0.18}, "agreement": "The slab's 3 methods with dispersion span 0.01 eV, or 7% of r²SCAN+rVV10's value.", "zero_point_term_to_add_eV": {"r²SCAN+rVV10": -0.01}}, {"quantity": "largest rise", "definition": "Each method's own largest rise from one state to a later one, between the reactants and the products, among the states that it calculated. In r²SCAN+rVV10 it's from the adsorbed complex to the products apart.", "eV": {"r²SCAN+rVV10": 1.2, "HSE06-D3(BJ)": 1.22, "rev-vdW-DF2": 1.11, "RPBE": 0.65}, "agreement": "The slab's 3 methods with dispersion span 0.11 eV, or 9% of r²SCAN+rVV10's value.", "zero_point_term_to_add_eV": {"r²SCAN+rVV10": -0.17}}, {"quantity": "adsorption energy", "definition": "The energy of the adsorbed complex less that of the reactants apart. It's negative where the gas binds, before it reacts. Only places near the reacting sites were searched.", "eV": {"r²SCAN+rVV10": -0.79, "HSE06-D3(BJ)": -0.74, "rev-vdW-DF2": -0.74, "RPBE": -0.33}, "agreement": "The slab's 3 methods with dispersion agree on the sign, and span 0.05 eV, or 6% of r²SCAN+rVV10's value. RPBE, without dispersion, has the same sign as r²SCAN+rVV10.", "zero_point_term_to_add_eV": {"r²SCAN+rVV10": 0.09}}, {"quantity": "reaction energy", "definition": "The energy of the products apart less that of the reactants apart. It's negative where the step releases energy. The surface after was relaxed from this path's end, and may not be in its lowest form.", "eV": {"r²SCAN+rVV10": 0.4, "HSE06-D3(BJ)": 0.47, "rev-vdW-DF2": 0.37, "RPBE": 0.31}, "agreement": "The slab's 3 methods with dispersion agree on the sign, and span 0.10 eV, or 25% of r²SCAN+rVV10's value. RPBE, without dispersion, has the same sign as r²SCAN+rVV10.", "zero_point_term_to_add_eV": {"r²SCAN+rVV10": -0.08}}, {"quantity": "reaction energy before anything leaves", "definition": "The energy of the path's end less that of the reactants apart.", "eV": {"r²SCAN+rVV10": -0.17, "HSE06-D3(BJ)": -0.1, "rev-vdW-DF2": -0.17, "RPBE": 0.14}, "agreement": "The slab's 3 methods with dispersion agree on the sign, and span 0.07 eV, or 41% of r²SCAN+rVV10's value. RPBE, without dispersion, has the opposite sign to r²SCAN+rVV10.", "zero_point_term_to_add_eV": {"r²SCAN+rVV10": -0.04}}, {"quantity": "desorption energy of what leaves", "definition": "The energy of the products apart less that of the path's end. It includes the surface's relaxation afterwards, and no barrier to it was searched for.", "eV": {"r²SCAN+rVV10": 0.57, "HSE06-D3(BJ)": 0.57, "rev-vdW-DF2": 0.55, "RPBE": 0.17}, "agreement": "The slab's 3 methods with dispersion agree on the sign, and span 0.02 eV, or 4% of r²SCAN+rVV10's value. RPBE, without dispersion, has the same sign as r²SCAN+rVV10.", "zero_point_term_to_add_eV": {"r²SCAN+rVV10": -0.04}}], "rate_constants": {"about": "log₁₀ of rates in s⁻¹ over one saddle at one site, by harmonic transition-state theory. Each takes its method's energies, and r²SCAN+rVV10's quantum vibrations of the atoms that the zero-point terms cover, with those under 50 cm⁻¹ raised to that. The spread is that of the methods with dispersion. It isn't the whole error, since tunnelling, other paths, anharmonic motion and the other atoms' entropy are left out. None is given where a barrier is too low for the theory, or from a molecule that the method binds by under 3kT. They haven't been checked against measurements, and aren't rates of growth or etching.", "tables": [{"of": "From the gas over saddle 2. It's for a free site and an ideal gas at 1 Torr, and holds while adsorbed molecules mostly desorb again. None is given where they would mostly fill the site. In RPBE another saddle or minimum gives a larger rise, so there the step is probably slower. The products lie above this saddle, so the whole step can be far slower.", "rates": [{"celsius": 100, "log10_per_second": {"r²SCAN+rVV10": 4.0, "HSE06-D3(BJ)": 3.1, "rev-vdW-DF2": 3.9, "RPBE": -0.1}, "spread_in_decades": 0.9}, {"celsius": 200, "log10_per_second": {"r²SCAN+rVV10": 3.8, "HSE06-D3(BJ)": 3.2, "rev-vdW-DF2": 3.8, "RPBE": 0.6}, "spread_in_decades": 0.6}, {"celsius": 300, "log10_per_second": {"r²SCAN+rVV10": 3.8, "HSE06-D3(BJ)": 3.2, "rev-vdW-DF2": 3.7, "RPBE": 1.1}, "spread_in_decades": 0.6}, {"celsius": 400, "log10_per_second": {"r²SCAN+rVV10": 3.8, "HSE06-D3(BJ)": 3.3, "rev-vdW-DF2": 3.7, "RPBE": 1.5}, "spread_in_decades": 0.5}]}, {"of": "From the adsorbed complex over saddle 2. The molecule can desorb instead, so this doesn't rank gases by how readily they react. In RPBE another saddle or minimum gives a larger rise, so there the step is probably slower. The products lie above this saddle, so the whole step can be far slower.", "rates": [{"celsius": 100, "log10_per_second": {"r²SCAN+rVV10": 4.4, "HSE06-D3(BJ)": 4.2, "rev-vdW-DF2": 5.0, "RPBE": 6.5}, "spread_in_decades": 0.8}, {"celsius": 200, "log10_per_second": {"r²SCAN+rVV10": 6.3, "HSE06-D3(BJ)": 6.2, "rev-vdW-DF2": 6.8, "RPBE": 8.0}, "spread_in_decades": 0.6}, {"celsius": 300, "log10_per_second": {"r²SCAN+rVV10": 7.6, "HSE06-D3(BJ)": 7.4, "rev-vdW-DF2": 8.0, "RPBE": 8.9}, "spread_in_decades": 0.6}, {"celsius": 400, "log10_per_second": {"r²SCAN+rVV10": 8.5, "HSE06-D3(BJ)": 8.4, "rev-vdW-DF2": 8.8, "RPBE": 9.6}, "spread_in_decades": 0.4}]}, {"of": "Backwards from the path's end over saddle 2. The molecule can desorb instead, so this doesn't rank gases by how readily they react. In RPBE another saddle or minimum gives a larger rise, so there the step is probably slower.", "rates": [{"celsius": 100, "log10_per_second": {"r²SCAN+rVV10": 10.7, "HSE06-D3(BJ)": 10.8, "rev-vdW-DF2": 10.6, "RPBE": 10.8}, "spread_in_decades": 0.2}, {"celsius": 200, "log10_per_second": {"r²SCAN+rVV10": 11.2, "HSE06-D3(BJ)": 11.3, "rev-vdW-DF2": 11.1, "RPBE": 11.3}, "spread_in_decades": 0.2}, {"celsius": 300, "log10_per_second": {"r²SCAN+rVV10": 11.5, "HSE06-D3(BJ)": 11.6, "rev-vdW-DF2": 11.5, "RPBE": null}, "spread_in_decades": 0.1}, {"celsius": 400, "log10_per_second": {"r²SCAN+rVV10": 11.8, "HSE06-D3(BJ)": 11.8, "rev-vdW-DF2": 11.7, "RPBE": null}, "spread_in_decades": 0.1}]}]}, "notes": ["Where two minima follow each other on the path, the saddle between them wasn't located. They can differ in conformation or in bonding.", "A separate search over sites and conformers found no product of this equation alone that lies more than 0.05 eV below this path's.", "HSE06-D3(BJ)'s exact exchange is on VASP's coarser grid (PRECFOCK = Fast). "], "states": {"about": "All of these are r²SCAN+rVV10's, unless a key names another method. An atom's number is its place in the cell, and a bonded neighbour is any atom within about 1.3 times the sum of the covalent radii, which at a saddle can be a mere contact. Energies count from the surface before the step, with any arriving gas far away. An imaginary wavenumber is from DFT's curvature along a direction that the optimiser's model gave, so its size is roughly a lower limit. Stiff vibrations are the harmonic ones above 1300 cm⁻¹, of the atoms around the reacting bonds alone. A slab's gap and edges are those of the whole thin slab at its k-points, surface states and underside included, so they aren't the material's own. Where a molecule has no bound empty level, its LUMO is a state of its box. The dipole is the whole cell's, and is positive where its positive end is on top. Bader's charges are from VASP's smooth valence density, in basins that critic2 found, and in tests lay up to 0.23 e from those of our DFT code (about 6% of Si's, and 10% of H's). ", "in_order": [{"state": "the surface before the step", "is": "a minimum", "lengths_Å": {"Zr154–Cl156": 2.42}, "stiff_vibrations_per_cm": [3380, 3416], "bonded_neighbours_Å": {"Zr154": "O121 1.98, O128 2.23, O114 2.29, Cl156 2.42, Cl157 2.44, Cl155 2.46", "Cl156": "Zr154 2.42"}, "bader_charges_e": {"Zr154": 2.55, "Cl156": -0.67}, "gap_eV": {"r²SCAN+rVV10": 4.26, "HSE06-D3(BJ)": 5.42}, "band_edges_from_the_vacuum_eV": {"r²SCAN+rVV10": {"highest_filled": -7.09, "lowest_empty": -2.83}, "HSE06-D3(BJ)": {"highest_filled": -7.87, "lowest_empty": -2.45}}, "dipole_e_Å": -0.31}, {"state": "the arriving gas", "is": "a molecule of H₂O", "lengths_Å": {"O158–H159": 0.96}, "stiff_vibrations_per_cm": [1629, 3778, 3882], "bonded_neighbours_Å": {"O158": "H159 0.96, H160 0.96", "H159": "O158 0.96"}, "bader_charges_e": {"O158": -1.25, "H159": 0.62}, "homo_lumo_gap_eV": {"r²SCAN+rVV10": 7.19, "HSE06-D3(BJ)": 7.95}}, {"state": "the adsorbed complex", "is": "a minimum off the path, the lowest that was found with the gas whole, which may lie at another site", "energy_eV": -0.79, "lengths_Å": {"O158–H159": 0.98, "H159–O129": 1.77, "O158–H141": 1.84}, "stiff_vibrations_per_cm": [1602, 3367, 3375, 3395, 3810], "bonded_neighbours_Å": {"O129": "H151 0.98, Al110 1.81, Al101 1.94", "H141": "O122 0.97", "O158": "H160 0.96, H159 0.98", "H159": "O158 0.98"}, "bader_charges_e": {"O129": -1.51, "H141": 0.68, "O158": -1.31, "H159": 0.67, "sum over the atoms from the gas": -0.01}, "gap_eV": {"r²SCAN+rVV10": 4.2, "HSE06-D3(BJ)": 5.36}, "dipole_e_Å": -0.28}, {"state": "the path's start", "is": "a minimum", "energy_eV": -0.61, "lengths_Å": {"H159–Cl156": 2.35, "Zr154–O158": 2.41, "O158–H159": 0.97, "Zr154–Cl156": 2.53}}, {"state": "saddle 1", "is": "a saddle", "energy_eV": -0.13, "lengths_Å": {"H159–Cl156": 1.8, "Zr154–O158": 2.19, "O158–H159": 1.04, "Zr154–Cl156": 3.57}, "angles_deg": {"O158–H159–Cl156": 158, "Zr154–Cl156–H159": 46, "H159–O158–Zr154": 104, "Cl156–Zr154–O158": 51}, "stiff_vibrations_per_cm": [1501, 2393, 3344, 3388, 3788], "bonded_neighbours_Å": {"Zr154": "O121 1.96, O128 2.19, O158 2.19, O114 2.23, Cl155 2.45, Cl157 2.47", "Cl156": "none", "O158": "H160 0.96, H159 1.04, Zr154 2.19", "H159": "O158 1.04"}, "bader_charges_e": {"Zr154": 2.61, "Cl156": -0.74, "O158": -1.34, "H159": 0.65}, "gap_eV": {"r²SCAN+rVV10": 4.0, "HSE06-D3(BJ)": 5.0}, "dipole_e_Å": -0.12}, {"state": "intermediate 1", "is": "a minimum", "energy_eV": -0.17, "lengths_Å": {"H159–Cl156": 1.69, "Zr154–O158": 2.14, "O158–H159": 1.09, "Zr154–Cl156": 4.18}}, {"state": "intermediate 2", "is": "a minimum", "energy_eV": -0.18, "lengths_Å": {"H159–Cl156": 1.68, "Zr154–O158": 2.15, "O158–H159": 1.11, "Zr154–Cl156": 4.25}}, {"state": "saddle 2", "is": "a saddle", "energy_eV": -0.02, "lengths_Å": {"H159–Cl156": 1.3, "Zr154–O158": 1.99, "O158–H159": 2.21, "Zr154–Cl156": 4.41}, "angles_deg": {"O158–H159–Cl156": 144, "Zr154–Cl156–H159": 14, "H159–O158–Zr154": 98, "Cl156–Zr154–O158": 46}, "imaginary_wavenumber_per_cm": 286, "stiff_vibrations_per_cm": [2725, 3368, 3424, 3842], "bonded_neighbours_Å": {"Zr154": "O121 1.98, O158 1.99, O128 2.23, O114 2.32, Cl157 2.45, Cl155 2.48", "Cl156": "H159 1.30", "O158": "H160 0.96, Zr154 1.99", "H159": "Cl156 1.30"}, "bader_charges_e": {"Zr154": 2.61, "Cl156": -0.37, "O158": -1.31, "H159": 0.36}, "gap_eV": {"r²SCAN+rVV10": 4.43, "HSE06-D3(BJ)": 5.6}, "dipole_e_Å": 0.0}, {"state": "the path's end", "is": "a minimum", "energy_eV": -0.17, "lengths_Å": {"H159–Cl156": 1.33, "Zr154–O158": 1.97, "O158–H159": 3.08, "Zr154–Cl156": 4.39}, "stiff_vibrations_per_cm": [2223, 3368, 3430, 3834], "bonded_neighbours_Å": {"Zr154": "O121 1.96, O158 1.97, O128 2.22, O114 2.32, Cl157 2.45, Cl155 2.55", "Cl156": "H159 1.33", "O158": "H160 0.96, Zr154 1.97", "H159": "Cl156 1.33"}, "bader_charges_e": {"Zr154": 2.6, "Cl156": -0.44, "O158": -1.3, "H159": 0.39}, "gap_eV": {"r²SCAN+rVV10": 4.51, "HSE06-D3(BJ)": 5.68}, "dipole_e_Å": -0.07}, {"state": "the surface after the step", "is": "a minimum", "lengths_Å": {"Zr154–O158": 1.98}, "stiff_vibrations_per_cm": [3388, 3443, 3841], "bonded_neighbours_Å": {"Zr154": "O121 1.98, O158 1.98, O128 2.23, O114 2.34, Cl157 2.46, Cl155 2.48", "O158": "H160 0.96, Zr154 1.98"}, "bader_charges_e": {"Zr154": 2.6, "O158": -1.29}, "gap_eV": {"r²SCAN+rVV10": 4.67, "HSE06-D3(BJ)": 5.82}, "band_edges_from_the_vacuum_eV": {"r²SCAN+rVV10": {"highest_filled": -6.64, "lowest_empty": -1.97}, "HSE06-D3(BJ)": {"highest_filled": -7.43, "lowest_empty": -1.6}}, "dipole_e_Å": 0.03}, {"state": "the leaving gas", "is": "a molecule of HCl", "lengths_Å": {"H159–Cl156": 1.28}, "stiff_vibrations_per_cm": [2971], "bonded_neighbours_Å": {"Cl156": "H159 1.28", "H159": "Cl156 1.28"}, "bader_charges_e": {"Cl156": -0.3, "H159": 0.3}, "homo_lumo_gap_eV": {"r²SCAN+rVV10": 7.8, "HSE06-D3(BJ)": 8.31}}]}, "structures": {"about": "Positions in Å of the reacting groups and the atoms that hold them, with the vacuum along +z. The slab is periodic in its plane, so two bonded atoms may be printed a cell apart. The minima and saddles are r²SCAN+rVV10's.", "the path's start": "O114 1.56 6.67 12.64; O121 0.68 4.34 12.62; O128 3.14 4.69 12.64; Zr154 1.60 5.02 14.23; Cl155 3.39 6.37 15.31; Cl156 2.65 3.06 15.43; Cl157 -0.07 6.55 15.36; O158 -0.16 3.69 15.21; H159 0.32 2.98 15.66; H160 -0.56 4.27 15.88", "saddle 1": "O114 1.56 6.69 12.66; O121 0.69 4.34 12.64; O128 3.17 4.71 12.61; Zr154 1.68 5.06 14.18; Cl155 3.53 6.14 15.37; Cl156 3.66 2.34 15.37; Cl157 -0.09 6.29 15.37; O158 1.13 3.51 15.61; H159 2.00 2.94 15.73; H160 0.78 3.76 16.47", "saddle 2": "O114 1.54 6.67 12.64; O121 0.68 4.31 12.61; O128 3.17 4.69 12.62; Zr154 1.64 4.97 14.21; Cl155 3.26 6.42 15.40; Cl156 5.54 3.54 15.68; Cl157 -0.36 5.53 15.50; O158 2.24 3.31 15.12; H159 4.32 3.95 15.56; H160 2.15 3.04 16.04", "the path's end": "O114 1.56 6.67 12.65; O121 0.67 4.30 12.61; O128 3.17 4.70 12.61; Zr154 1.63 4.94 14.20; Cl155 3.39 6.31 15.43; Cl156 5.63 3.85 15.67; Cl157 -0.29 5.75 15.49; O158 2.14 3.27 15.11; H159 4.74 4.84 15.59; H160 2.64 3.08 15.90"}, "run_times": ["search for the lowest product with the learned potential PET-MAD and D3(BJ), 2 runs (159 to 160 atoms): 399 to 951 s each on 16 vCPUs (AMD EPYC, Intel Xeon).", "first guesses at the step's saddles with the learned potential PET-MAD and D3(BJ), 2 runs (159 to 160 atoms): 664 s each on 16 vCPUs (AMD EPYC).", "relaxations with a learned potential, and not DFT, 3 runs (157 to 160 atoms): 29 to 58 s each on one shared H100.", "checks of the proposed structures with the learned potential PET-MAD and D3(BJ), 3 runs (159 to 160 atoms): 47 to 294 s each on 8 vCPUs (AMD EPYC).", "r²SCAN+rVV10 relaxation in VASP, with the learned potential PET-MAD choosing the steps (154 atoms): 700 s on 16 vCPUs (AMD EPYC).", "r²SCAN+rVV10 single point in VASP, after a rough start in RPBE, 21 runs (154 to 160 atoms): 243 to 784 s each on 32 vCPUs (AMD EPYC, Intel Xeon).", "r²SCAN+rVV10 relaxation of a molecule in VASP, with the learned potential PET-MAD choosing the steps, 3 runs (2 to 5 atoms): 66 to 318 s each on 8 vCPUs (Intel Xeon).", "r²SCAN+rVV10 single point of a molecule in VASP, after a rough start in RPBE, 3 runs (2 to 5 atoms): 86 to 165 s each on 8 vCPUs (AMD EPYC, Intel Xeon).", "r²SCAN+rVV10 relaxation in VASP, with the learned potential PET-MAD choosing the steps, 14 runs (157 to 160 atoms): 314 to 1,530 s each on 32 vCPUs (AMD EPYC, Intel Xeon).", "relaxations with the learned potential PET-MAD and D3(BJ), 2 runs (157 to 158 atoms): 182 to 198 s each on 16 vCPUs (Intel Xeon).", "search for the step's paths with the learned potential PET-MAD and D3(BJ) (160 atoms): 10,618 s on 16 vCPUs (AMD EPYC).", "searches for saddles and their ends with a learned potential, and not DFT, 3 runs (160 atoms): 40 to 276 s each on one shared H100.", "turning groups about their bonds, with no energies: 4 s on 4 vCPUs (Intel Xeon).", "r²SCAN+rVV10 search for saddles and their ends in VASP, with the learned potential PET-MAD choosing the steps (160 atoms): 9,894 s on 32 vCPUs (AMD EPYC).", "rev-vdW-DF2 single point of a molecule in VASP, after a rough start in RPBE, 2 runs (2 to 3 atoms): 26 to 31 s each on 8 vCPUs (AMD EPYC).", "RPBE single point of a molecule in VASP, after a rough start in RPBE, 2 runs (2 to 3 atoms): 17 to 21 s each on 8 vCPUs (AMD EPYC).", "HSE06-D3(BJ) single point of a molecule in VASP, after a rough start in RPBE, 2 runs (2 to 3 atoms): 25 to 28 s each on 8 vCPUs (AMD EPYC).", "rev-vdW-DF2 single point in VASP, after a rough start in RPBE, 6 runs (157 to 160 atoms): 216 to 386 s each on 16 vCPUs (AMD EPYC, Intel Xeon).", "RPBE single point in VASP, after a rough start in RPBE, 6 runs (157 to 160 atoms): 208 to 318 s each on 16 vCPUs (AMD EPYC, Intel Xeon).", "HSE06-D3(BJ) single point in VASP, after a rough start in RPBE, 6 runs (157 to 160 atoms): 830 to 1,254 s each on 32 vCPUs (AMD EPYC).", "r²SCAN+rVV10 force constants by finite differences in VASP, 6 runs (157 to 160 atoms): 5,323 to 9,602 s each on 32 vCPUs (AMD EPYC, Intel Xeon).", "r²SCAN+rVV10 force constants by finite differences in VASP, 2 runs (2 to 3 atoms): 283 to 363 s each on 8 vCPUs (AMD EPYC)."]}